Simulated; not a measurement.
{"formula": "Co3(PO4)2", "space_group": "P2_1/c", "property": "vacancy", "of": {"defect": "P vacancy", "charge": 0}, "method": {"name": "r²SCAN+U (U = 2.3 eV on Co) supercell, relaxed in a fixed cell", "program": "dft", "known_error": ""}, "notes": ["It is in an antiferromagnetic supercell of 104 atoms that repeats every 10.1 Å.", "No start put an electron or a hole on a chosen atom, so a lower state in which one is trapped may have been missed.", "In the compound the chemical potential of P is at most its element's, and wherever it is lower, the vacancy costs less by as much.", "Only the neutral defect was calculated, though in a crystal with a gap a charged one may cost less.", "The remaining notes are on the crystal's structure and ground state.", "In our tests on oxides, the gap in r²SCAN with a U missed measured ones by 0.5 eV on average, and was about as often too wide as too narrow.", "r²SCAN+U can choose the wrong magnetic order, or give one to a crystal that really has none."], "caution": "Some of these results are doubtful; see the notes after them.", "values": {"formation_energy_with_its_atom_put_in_its_element_eV": 11.94, "the_same_with_no_atom_moved_eV": 16.01, "element_as": "black P (space group Cmce; measured enthalpies usually start from red P or else from white P, which lies higher)", "change_of_net_moment_muB": 1.0}, "structure": {"cell": {"a": 5.064, "b": 8.371, "c": 8.798, "beta": 120.79}, "sites": [["Co", "2a", 0, 0, 0], ["Co", "4e", 0.0195, 0.1395, 0.6147], ["P", "4e", 0.3425, 0.6944, 0.3027], ["O", "4e", 0.1955, 0.6371, 0.7441], ["O", "4e", 0.1889, 0.5795, 0.1431], ["O", "4e", 0.2767, 0.6432, 0.4472], ["O", "4e", 0.3102, 0.1951, 0.1267]], "relaxed_in": "r²SCAN+U (U = 2.3 eV on Co)", "starting_structure": "a measured one from the Crystallography Open Database"}, "ground_state": {"method": "r²SCAN+U", "program": "dft", "energy_above_hull_meV_per_atom": 0, "magnetic_order": "antiferromagnetic"}, "notes_on_the_results": {"notes": ["Those differ slightly, which adds to the error of any difference between the runs, and can by itself fail a check.", "Relaxing moves the nearest atoms: 4 O by between 0.27 Å inwards and 0.39 Å outwards. That counts only the distance from the site, and the whole move is up to 0.84 Å. The distances that shorten by 0.4 Å or more, to under 3.6 Å, are 1 Co–O from 3.97 to 1.90 Å, 1 Co–O from 3.34 to 1.90 Å, 1 O–O from 2.53 to 1.36 Å, 1 Co–Co from 5.06 to 3.13 Å, 1 Co–Co from 4.77 to 3.17 Å, 1 Co–O from 4.37 to 2.62 Å and 7 more, which may include new bonds. One further Co atom moves by 2.3 Å.", "The crystal's gap in r²SCAN+U is 3.61 eV, and the vacancy leaves 1.0 empty states in it, about 0.8 eV above the valence band, and 6.0 empty states in it, about 1.6 eV above the valence band (from 1.3 to 1.9 eV in this cell), and 4.0 empty states in it, about 3.1 eV above the valence band. Further empty levels lie down to about 0.2 eV under the conduction band.", "A learned potential (PET-OMat) gave DFT its first guess. It also pushed the atoms around this vacancy to look for other minima, and the lowest that it reached in that way led DFT to the form that counts. Such a search can miss a still lower one. Ten further starting structures for DFT had a new bond or two between the vacancy's anions, or one anion moved into the empty site. Those gave no clearly lower form. Also relaxed: the same site from a starting structure with bonded anions, 0.89 eV higher (its largest move is O's 1.63 Å, its shortest new contact is O–O at 1.33 Å and its highest filled level lies about 0.9 eV above the valence band); the same site from a starting structure with bonded anions, 1.04 eV higher (its largest move is O's 0.74 Å, its shortest new contact is O–O at 1.32 Å and its highest filled level lies about 0.4 eV above the valence band); the same site from a starting structure with bonded anions, 1.21 eV higher (its largest move is O's 1.64 Å, its shortest new contact is O–O at 1.32 Å and its highest filled level lies about 1.0 eV above the valence band); the same site from a starting structure with bonded anions, 1.29 eV higher; the same site from a starting structure with an anion in the empty site, 1.35 eV higher; the same site from a starting structure with an anion in the empty site, 1.41 eV higher; the same site from a starting structure with an anion in the empty site, 1.45 eV higher; the same site from a starting structure with an anion in the empty site, 1.49 eV higher; the same site from a starting structure with bonded anions, 1.74 eV higher; the same site from its first guess, 1.86 eV higher; the same site from the undistorted crystal, 2.11 eV higher."]}, "run_times": {"this_property": ["The learned potential PET-OMat, relaxations of a supercell with a vacancy (103 atoms, 1 defect position): 4.8 min on 16 vCPUs (AMD EPYC).", "r²SCAN+U relaxation in a fixed cell, with its SCF unconverged (103 atoms, 9 k-points, spin-polarised, 16 steps): 3.9 h on 16 vCPUs (Intel Xeon).", "r²SCAN+U relaxation in a fixed cell (103 atoms, 9 k-points, spin-polarised, 18 steps): 7.2 h on 32 vCPUs (Intel Xeon).", "r²SCAN+U relaxation in a fixed cell, 13 runs (9 k-points, spin-polarised): from 3.3 min (104 atoms, 5 steps) to 22 min (103 atoms, 16 steps) on 16 vCPUs, summing to 3.0 h.", "r²SCAN+U single point, 4 runs (spin-polarised): from 18 s (52 atoms, 18 k-points) to 12 min (103 atoms, 9 k-points) on 16 vCPUs (Intel Xeon), summing to 16 min.", "Together these used 344 vCPU-hours.", "Its runs, timed or not, include those on the perfect crystal, but not any shared ones behind its element's energy."]}}